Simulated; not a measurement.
{"formula": "La3Co4Al4", "space_group": "I-43m", "property": "plasma frequency and Fermi velocity", "method": {"name": "r²SCAN", "program": "The DFT code and BoltzTraP2 26.3.1", "known_error": "In our tests on 28 metals, its plasma frequencies missed the measured ones by 13% in the median and were mostly too high, most of all in the magnets Fe and FeSn, at 1.7 and 2.6 times the measured."}, "notes": ["BoltzTraP2 interpolated the bands from 605 irreducible k-points. The sums over the Fermi surface are at 300 K, without spin–orbit coupling, averaged over magnetic domains. The plasma frequency is Drude's, unscreened. All electrons are taken to have one mean free path λ, which isn't calculated. Correlations that make electrons heavier are left out.", "These are the figures of the magnetic order that is given, and can change much with that order.", "The remaining notes are on the crystal's structure and ground state.", "r²SCAN puts the magnetic metals Cr, Fe and Co too low in energy beside many of their compounds, so one that has been made can seem unstable, most of all where that element is among its competing phases.", "r²SCAN can give a metal moments that are too large, or that the real one lacks, and can choose the wrong order."], "caution": "The crystal's structure or ground state is in some doubt; see the notes after the results.", "structure": {"cell": {"a": 7.52}, "sites": [["La", "6b", 0, 0.5, 0.5], ["Co", "8c", 0.118, 0.118, 0.118], ["Al", "8c", 0.3024, 0.3024, 0.3024]], "relaxed_in": "r²SCAN", "starting_structure": "a calculated one from the Alexandria database"}, "values": {"plasma_frequency_eV": 1.41, "rms_fermi_velocity_1e5_m_per_s": 1.49, "resistivity_times_mean_free_path_1e-16_ohm_m2": 40.5}, "ground_state": {"method": "r²SCAN", "program": "dft", "energy_above_hull_meV_per_atom": 106, "magnetic_order": "antiferromagnetic"}, "notes_on_the_results": {"notes": ["On their own k-mesh, these sums have 0.66 states per eV and atom at the Fermi level.", "The remaining notes are on the crystal's structure and ground state.", "In its magnetic order, a distortion strains the crystal by up to 1.2% and shifts atoms by up to 0.05 Å, which is averaged out in the structure that is given."]}, "run_times": {"this_property": ["r²SCAN single point with band energies, 8 runs (22 atoms, 256 k-points, spin-polarised): from 93 s (bands at 93 k-points) to 6.9 min (bands at 320 k-points) on 16 vCPUs, summing to 29 min.", "BoltzTraP2, band interpolation and Boltzmann transport, 4 runs (22 atoms, 20 bands): from 5 s (40 irreducible k-points) to 9 s (605 irreducible k-points) on 4 vCPUs (AMD EPYC), summing to 25 s.", "Together these used 7.8 vCPU-hours."]}}